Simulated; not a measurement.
{"series": "Layers of Pt*, on the faces of conductors", "what_changes": "the face", "about": "These values are gathered from the members' own records, and the series may have further members that aren't given here. A pair of members is compared in the methods that have both. The methods disagree on it if two put it in opposite orders, each by more than any stated margin, and it's otherwise too close to tell if one is within that margin. Signs are counted likewise. A percentage is null where the mean size is within the margin. Agreement between methods doesn't show that they're right.", "quantities": [{"quantity": "the rise in the mean energy of a copy from a lone one to 5 a nm², with the layer's energy taken as linear between the calculated counts, in eV", "methods_and_checks": ["Plane-wave PAW DFT. rev-vdW-DF2 made the structures and vibrations, from starts that learned potentials proposed, and r²SCAN+rVV10, optB88-vdW and RPBE are single points on those structures. optB88-vdW is close kin to rev-vdW-DF2, so their agreement shows little. RPBE has no dispersion, so it binds large fragments too weakly, to the slab and to each other. A star marks what is adsorbed. Energies are electronic, with no zero-point energy unless they say so. PET-MAD ran with D3 dispersion. Each layer is the lowest that was found with every copy whole and touching the slab, and with no atom of the slab over about 1.8 Å from its site. It has to repeat with the cell, so an order that doesn't fit is missed. Copies may not come within bonding distance, of about 1.25 single bonds, except by metal, Si or B atoms, or as bare P. Nothing here tests a layer against breaking up, or against a compound of the film. Against the 7 densest layers seen in vacuum on Ru and Rh, the mean absolute error was 0.10 of a layer (17% of the mean size) in rev-vdW-DF2, 0.14 (23%) in r²SCAN+rVV10, 0.10 (17%) in optB88-vdW and 0.08 (14%) in RPBE. Ours end where one more molecule binds by under 30 kT, partly at assumed temperatures, and Cl's and Br's were 56% and 31% too dense in rev-vdW-DF2, though slow sticking may limit the measured ones. Against 2 measured falls of binding with coverage on Ru, the mean absolute error was 0.18 eV (41% of the mean size) in rev-vdW-DF2, 0.15 (34%) in r²SCAN+rVV10, 0.18 (40%) in optB88-vdW and 0.07 (16%) in RPBE. So rev-vdW-DF2 met our pass mark (20% in the layers, and 0.2 eV and 50% in the falls). No measured case was of a large ligand, or on Mo or a compound."], "members": [{"member": "Pt(111)", "rev-vdW-DF2": -0.58, "r²SCAN+rVV10": -0.55, "optB88-vdW": -0.55, "RPBE": -0.5}, {"member": "PtSi(011)", "note": "It includes a rebuilding of the face, and so isn't only the copies' effect on each other.", "rev-vdW-DF2": -0.34, "r²SCAN+rVV10": -0.35, "optB88-vdW": -0.35, "RPBE": -0.42}], "agreement": {"margin": 0.03, "all methods but RPBE": {"on_each_member's_sign": {"agree": 2, "disagree": 0}, "on_each_pair's_order": {"agree": 1, "disagree": 0}}, "all methods": {"on_each_member's_sign": {"agree": 2, "disagree": 0}, "on_each_pair's_order": {"agree": 1, "disagree": 0}}, "r²SCAN+rVV10 against rev-vdW-DF2": {"on_each_member's_sign": {"agree": 2, "disagree": 0}, "on_each_pair's_order": {"agree": 1, "disagree": 0}, "mean_difference": 0.01, "mean_absolute_difference_as_percent_of_the_mean_size": 4.3, "mean_absolute_difference_in_changes_between_members_as_percent_of_their_mean_size": 16.7}, "optB88-vdW against rev-vdW-DF2": {"on_each_member's_sign": {"agree": 2, "disagree": 0}, "on_each_pair's_order": {"agree": 1, "disagree": 0}, "mean_difference": 0.01, "mean_absolute_difference_as_percent_of_the_mean_size": 4.3, "mean_absolute_difference_in_changes_between_members_as_percent_of_their_mean_size": 16.7}, "RPBE against rev-vdW-DF2": {"on_each_member's_sign": {"agree": 2, "disagree": 0}, "on_each_pair's_order": {"agree": 1, "disagree": 0}, "mean_difference": 0.0, "mean_absolute_difference_as_percent_of_the_mean_size": 17.4, "mean_absolute_difference_in_changes_between_members_as_percent_of_their_mean_size": 66.7}}}]}